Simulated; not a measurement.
{"formula": "Ba2Ni5Ge4", "space_group": "C2/m", "property": "surface energy and work function", "of": {"face": "(2 0 -1)", "termination": "Ni, with Ba at 0.68 Å beneath it as cut"}, "method": {"name": "r²SCAN on a slab", "program": "dft", "known_error": "In our r²SCAN tests, work functions were 0.2 eV too low on average and up to 0.7 (37 faces of 16 crystals), and five elements' mean surface energies within 21% of measurement; compounds' are untested."}, "notes": ["The slab has no spin, so any moment that Ni would take up at the face is left out.", "The surface stress is rough: in our test on one face of a metal, it went from 0.8 to 1.9 N/m with the mesh and the thickness.", "The slab is bare and stoichiometric. A learned potential (PET-OMat) chose its cut and starting positions, from which r²SCAN relaxed it. A reconstruction may have been missed, and no other thickness was tried."], "caution": "The crystal's structure or ground state is in some doubt; see the notes after the results.", "values": {"surface_energy_J_per_m2": 1.01, "work_function_eV": 3.18, "tensile_surface_stress_averaged_over_directions_N_per_m": 0.7, "outer_atoms_move_out_from_slab_middle_A": {"Ni": -0.23}}, "structure": {"cell": {"a": 12.461, "b": 4.019, "c": 9.578, "beta": 118.68}, "sites": [["Ba", "4i", 0.3244, 0, 0.3568], ["Ni", "2a", 0, 0, 0], ["Ni", "4i", 0.1639, 0, 0.9255], ["Ni", "4i", 0.4651, 0, 0.8078], ["Ge", "4i", 0.0323, 0, 0.3022], ["Ge", "4i", 0.3562, 0, 0.9485]], "relaxed_in": "r²SCAN", "starting_structure": "a calculated one from the Materials Project", "slab": {"atoms": 22, "thickness_A": 12.2, "surface_cell": {"a": 4.02, "b": 8.79, "gamma": 76.8}}}, "ground_state": {"method": "r²SCAN", "program": "dft", "energy_above_hull_meV_per_atom": 2, "magnetic_order": "none"}, "notes_on_the_results": {"notes": ["The cut breaks 17.4 Ba–Ni (3.43 to 3.65 Å), 11.6 Ba–Ge (3.51 Å), 5.8 Ni–Ge (2.30 Å), 5.8 Ni–Ni (2.78 Å) and 2.9 Ba–Ba (3.89 Å) bonds per nm², for the two new faces together.", "The remaining notes are on the crystal's structure and ground state.", "Learned potentials relaxed some other structures of this formula and put them higher, and DFT didn't calculate them, so one may still be lower."]}, "run_times": {"this_property": ["The learned potential PET-OMat, first guess at the structure, which DFT may not use (11 atoms): 7 s on 4 vCPUs (AMD EPYC).", "The learned potential PET-OMat, screening and relaxations of candidate slabs, 3 runs (at most 112 atoms): from 46 s (1 face) to 3.9 min (14 faces) on 16 vCPUs (AMD EPYC), summing to 5.6 min.", "r²SCAN relaxation in a fixed cell, 3 runs (22 atoms, cell with vacuum): from 27 s (81 k-points, 5 steps) to 51 s (45 k-points, 6 steps) on 16 vCPUs (AMD EPYC), summing to 2.0 min.", "r²SCAN single point, 6 runs: from 27 s (22 atoms, 84 k-points, cell with vacuum) to 66 s (11 atoms, 1,568 k-points) on 16 vCPUs (AMD EPYC), summing to 4.9 min.", "Together these used 3.3 vCPU-hours.", "These runs were for 3 cuts of its faces together."]}}